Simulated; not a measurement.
{"formula": "PbZr3O8", "space_group": "I-42m", "property": "band gap under pressure", "method": {"name": "r²SCAN, from cells of slightly less and more volume with the shape and atoms relaxed, at 0 K", "program": "dft", "known_error": "In our tests of r²SCAN on nine mostly stiff crystals without moments, the gap's dE/d ln V was on average 1.0 eV from the measured one and its dE/dP 7 meV per GPa, though a soft crystal's error per GPa can be many times that."}, "notes": ["The slopes leave out spin–orbit coupling, which can change them.", "The remaining notes are on the crystal's structure and ground state.", "The gap in r²SCAN is typically 20 to 30% too narrow, by our tests."], "values": {"gap_slope_with_pressure_meV_per_GPa": 14.3, "gap_slope_with_log_volume_eV": -2.49, "least_direct_gap_slope_with_log_volume_eV": -3.11, "hydrostatic_bulk_modulus_GPa": 173}, "structure": {"cell": {"a": 5.143, "c": 10.653}, "sites": [["Pb", "2a", 0, 0, 0], ["Zr", "2b", 0, 0, 0.5], ["Zr", "4d", 0, 0.5, 0.25], ["O", "8i", 0.2284, 0.2284, 0.3429], ["O", "8i", 0.2474, 0.2474, 0.0982]], "relaxed_in": "r²SCAN", "starting_structure": "a guess, made by putting other elements into another crystal's structure, and relaxing or resizing it with learned potentials"}, "ground_state": {"method": "r²SCAN", "program": "dft", "energy_above_hull_meV_per_atom": 45, "band_gap_eV": 2.67, "band_gap_with_spin_orbit_eV": 2.69, "magnetic_order": "none"}, "notes_on_the_results": {"notes": ["With 2% less and more volume (steps of 0.02 in ln V), and the shape and atoms relaxed, the pressure changes by +3.68 and −3.26 GPa, which is a bulk modulus of 173 GPa. Each 1% of volume changes a by 0.24% and c by 0.52%.", "The r²SCAN gap changes by +48 meV when squeezed and by −52 meV when stretched, so dE/d ln V is −2.49 eV and dE/dP is 14.3 meV per GPa.", "The least direct gap changes by +61 meV when squeezed and by −64 meV when stretched, so its dE/d ln V is −3.11 eV and its dE/dP is 17.9 meV per GPa."]}, "run_times": {"this_property": ["r²SCAN relaxation in a fixed cell, 5 runs (12 atoms, 256 k-points): from 6 s (1 step) to 10 s (2 steps) on 16 vCPUs (AMD EPYC), summing to 39 s.", "r²SCAN single point with band energies, 3 runs (12 atoms, 75 k-points): from 10 s (bands at 21 k-points) to 12 s (bands at 40 k-points) on 4 vCPUs (AMD EPYC), summing to 34 s.", "Together these used 13 vCPU-minutes."]}}